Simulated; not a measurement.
{"formula": "Na3SmSc2Te6", "space_group": "C2/m", "property": "band gap", "method": {"name": "HSE06, without phonons or spin–orbit coupling, but for the values that name the coupling", "program": "our DFT code", "known_error": "In our tests on six semiconductors with 4f electrons in the core, HSE06's gap was narrower than the measured one, mostly an edge of absorption, by 0.35 eV on average and by up to 0.6."}, "notes": ["HSE06's band edges were sought on its k-mesh, at points where the ground state's bands lie at or near their edges, and where its own levels pointed to a narrower gap. So a place that symmetry doesn't fix is usually taken from those bands, and is only rough.", "Real 4f levels can lie within the gap, and absorb light below it.", "Coordinates of k are in the reciprocal axes of the conventional cell.", "The remaining notes are on the crystal's structure and ground state.", "Sm is calculated as trivalent, with its 4f electrons held in the core, so their moment and levels are left out. Its PAW file is pslibrary's, regenerated with an added f projector that was set by agreement with VASP.", "Sm's empty 4f level may really lie below the conduction band, and narrow the gap.", "The ground state's values with spin–orbit coupling are our DFT code's without it, plus the changes that VASP finds in r²SCAN, since our DFT code can't add it with our PAW files that hold 4f electrons in the core."], "caution": "The crystal's structure or ground state is in some doubt; see the notes after the results.", "values": {"band_gap_eV": 1.51, "gap_type": "indirect", "valence_top_at": "Γ", "conduction_bottom_at": "zone-boundary point k = (0, 1, 0)", "least_direct_gap_eV": 2.25, "least_direct_gap_at": "near k = (0, 0.71, 0)", "band_gap_with_spin_orbit_eV": 1.22, "least_direct_gap_with_spin_orbit_eV": 1.96}, "structure": {"cell": {"a": 7.447, "b": 12.905, "c": 7.817, "beta": 108.59}, "sites": [["Na", "2a", 0, 0, 0], ["Na", "4g", 0, 0.3393, 0], ["Sm", "2d", 0, 0.5, 0.5], ["Sc", "4h", 0, 0.1677, 0.5], ["Te", "4i", 0.2265, 0, 0.7277], ["Te", "8j", 0.2488, 0.1746, 0.2711]], "relaxed_in": "r²SCAN+rVV10", "starting_structure": "a calculated one from the Alexandria database"}, "ground_state": {"method": "r²SCAN+rVV10", "program": "our DFT code", "energy_above_hull_meV_per_atom": 9, "band_gap_eV": 1.09, "band_gap_with_spin_orbit_eV": 0.8, "magnetic_order_without_4f_moments": "none"}, "notes_on_the_results": {"notes": ["The gap with spin–orbit coupling is HSE06's, less the 0.29 eV that the coupling takes from the gap in VASP's r²SCAN on this structure. That is only an estimate, and may be too wide, since VASP's band edges weren't searched for. The least direct gap with it is estimated in the same way. The coupling can't be added in our DFT code, since our PAW files with 4f electrons in the core are only scalar-relativistic.", "The remaining notes are on the crystal's structure and ground state.", "The ground state's band edges weren't searched for again with spin–orbit coupling, so its gap with that may be too wide."]}, "run_times": {"this_property": ["Our DFT code, HSE06 single point with band energies (12 atoms, 45 k-points, bands at 7 k-points): 2.7 min on 16 vCPUs (Intel Xeon)."]}}